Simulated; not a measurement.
{"formula": "BiVO4", "space_group": "Pbcn", "property": "point defect", "of": {"defect": "V vacancy"}, "method": {"name": "r²SCAN supercell at one k-point, searched from several starting structures in PBEsol, corrected for its size, and set against HSE06's band edges", "program": "VASP 6.6.1, with our DFT code for the band edges and the permittivity, and pydefect 0.10.1 for the correction", "known_error": "This sort of defect wasn't checked systematically, but donors' levels deeper than 0.1 eV were 0.4 eV from measured ones on average, and anion vacancies' 0.6 eV; formation energies were 0.5 eV off for Schottky and Frenkel pairs, nearly all in halides, and a like calculation of neutral oxygen vacancies was 0.8 eV off."}, "notes": ["Each charge's spin was chosen at a k-point that splits degenerate levels, and in PBEsol unless another came close there, so a higher one may be the true one. Only the nearest neighbours are listed, so longer bonds may be left out. In such a compound of Bi and V, HSE06's gap may be too wide as well as too narrow, and the levels' depths err with it. The edges' error also passes into the formation energies of charged states, and of those with a shallow or localised carrier.", "The remaining notes are on the crystal's structure and ground state.", "A real form can lie above another if it is made at high pressure or temperature. DFT can also misrank two forms, as r²SCAN puts rutile above anatase, and hcp Co above bcc.", "With spin–orbit coupling a gap in r²SCAN is usually too narrow, so it needn't be nearer the real one than the gap without."], "caution": "Some of these results are doubtful; see the notes after them.", "values": {"host_band_gap_eV": 3.73, "stable_charges": [3, 2, 1, -1, -5], "further_charges_may_be_stable": true, "transition_levels": [{"charges": "+3/+2", "above_valence_band_eV": 0.68, "below_conduction_band_eV": 3.05}, {"charges": "+2/+1", "above_valence_band_eV": 1.53, "below_conduction_band_eV": 2.2}, {"charges": "+1/-1", "above_valence_band_eV": 1.67, "below_conduction_band_eV": 2.06}, {"charges": "-1/-5", "above_valence_band_eV": 1.78, "below_conduction_band_eV": 1.96}], "formation_energy_with_fermi_level_at_valence_band_top_eV": {"+3": 0.96, "+2": 1.64, "+1": 3.17, "0": 4.89, "-1": 6.51, "-2": 8.65, "-3": 10.28, "-5": 13.62}, "formation_energy_with_fermi_level_in_mid_gap_eV": 4.29, "growth_for_these_energies": {"favours_the_defect": "most", "chemical_potentials_from_elements_at_0_K_eV": {"V": -6.57}, "in_equilibrium_with": ["O₂ gas at 1000 K and 1 bar", "solid Bi₄V₂O₁₁ from the Materials Project"]}, "opposite_growth": {"chemical_potentials_from_elements_at_0_K_eV": {"V": -3.24}, "in_equilibrium_with": ["elemental Bi", "solid V₅O₉"], "adds_to_formation_energy_eV": 3.33}, "unpaired_electrons": {"+3": 2, "+2": 1, "+1": 0, "-1": 2, "-5": 0}}, "structure": {"cell": {"a": 5.023, "b": 11.979, "c": 5.307}, "sites": [["Bi", "4c", 0, 0.1148, 0.25], ["V", "4c", 0, 0.3935, 0.25], ["O", "8d", 0.1467, 0.3076, 0.0436], ["O", "8d", 0.2442, 0.0343, 0.9154]], "relaxed_in": "r²SCAN", "starting_structure": "a measured one from the Crystallography Open Database"}, "ground_state": {"method": "r²SCAN", "program": "our DFT code", "energy_above_hull_meV_per_atom": 8, "magnetic_order": "none"}, "notes_on_the_results": {"notes": ["Charges from +3 to −5 were calculated, in a supercell of 96 atoms whose images lie 10.6 Å apart. There, at one mean-value k-point, away from Γ, VASP relaxed 66 defect structures with PBEsol, and then, with r²SCAN, the best at each charge that the defect held. A relaxation stops, often at its first step in the second functional, once it is predicted to gain under 4 meV more in the first or 8 meV in the second, and that gain is counted. One that runs out of steps may have up to 50 meV left. The size correction (after Kumagai and Oba) uses a static permittivity taken as 34 to 189 by axis. In our DFT code's perturbation theory with r²SCAN a polar vibration is too near zero in frequency to fix the permittivity, and that vibration is taken as real and very soft.", "Aligned by the mean electrostatic potential, HSE06's valence-band top lies 0.52 eV below r²SCAN's, and its conduction-band bottom 0.46 eV above r²SCAN's, whose gap is 2.76 eV with the supercell's settings. These values leave out spin–orbit coupling, which narrows the ground state's gap by 0.16 eV. Unless it is said below, a deep level stays put while those edges move, so its depth changes by that edge's shift.", "The level (+1/−1) takes more than one electron at once, but there the charge 0 lies 0.05 eV higher, so near that a negative U isn't shown. The level (−1/−5) takes more than one electron at once (negative U), and there the charge −2 lies 0.36 eV higher, −3 lies 0.22 eV higher and −4 lies 0.57 eV higher with its hole self-trapped (and its self-interaction taken out).", "At a charge of −5, its 4 nearest O (at first 1.67 to 1.78 Å away) move by 0.1 to 0.4 Å outwards. At a charge of −1, with two unpaired electrons and 90% of the atoms' spin on two O, one O atom nearby moves 1.5 Å, into the empty site, and then has 1 O at 1.24 Å. At a charge of +1, one O atom nearby moves 1.3 Å towards the site, and then has 2 O at 1.44 Å, while one other O atom moves 1.3 Å towards the site, and 4 atoms have between them formed 3 O–O bonds of 1.44 Å. At a charge of +2, with one unpaired electron and 95% of the atoms' spin on four O, one O atom nearby moves 1.2 Å, and then has 1 O at 1.31 Å, while 2 other O atoms move 0.7 to 1.0 Å, and 4 atoms have between them formed 2 O–O bonds of 1.23 to 1.31 Å. At a charge of +3, with two unpaired electrons and 83% of the atoms' spin on four O, one O atom nearby moves 1.2 Å, and then has 1 O at 1.24 Å, while one other O atom moves 1.2 Å, and 4 atoms have between them formed 2 O–O bonds of 1.24 Å.", "At a charge of −3 it or the atoms near it can rearrange, but the best such structure that was found misses being stable by 0.22 eV where it comes nearest: one O atom nearby moves 1.1 Å, and then has 1 O at 1.46 Å.", "At a charge of +1 the defect can capture an electron from the conduction-band bottom, which frees 2.01 eV. Its luminescence isn't settled, since with the atoms held the charge of 0 didn't stay on the defect, so these numbers are only for information. The atoms then move, by 8.6 amu^½ Å in mass-weighted distance, and give 1.70 eV to phonons, so the emission peaks at 0.31 eV. Of that relaxation, 0.16 eV is the correction for the cell's size, mostly for the ions' polarisation beyond it. The motion and its forces are only those within the cell. By the forces that set off that motion, the phonons' mean energy is 11 meV, and so the Huang–Rhys factor is 162. That makes the band 0.31 eV wide at half its height in the cold, and 0.70 eV at 300 K. The two states' parabolas cross 0.01 eV up, which is the classical barrier to capture without light. Any error in HSE06's gap passes into these energies. This capture is at the level (+1/0), 1.72 eV above the valence-band top and 2.01 eV below the conduction-band bottom. That isn't among the levels above, since the state at a charge of 0 misses being stable by 0.05 eV where it comes nearest. In that state, with one unpaired electron and 77% of the atoms' spin on two O, one O atom nearby moves 1.7 Å, into the empty site, and then has 2 O at 1.32 to 1.39 Å.", "At a charge of −3 or above, the vacancy's holes can bond the anions around it in many ways. So further starting structures brought those anions together, or moved one towards the empty site. The most promising new structures, if any, were also relaxed in r²SCAN, and count where it finds them clearly lower. A still lower one isn't ruled out. At a charge of −5 the correction for the cell's size is 0.6 eV. It takes the charge as a point, and hasn't been tested here at so high a charge, so what rests on that state is less sure than usual.", "With the Fermi level at the valence-band top, the formation energy is 12.41 eV at a charge of −4. By these runs that charge is never stable.", "O₂ is taken as no richer than at 1000 K and 1 bar, and all else is at 0 K. With the Fermi level less than 1.01 eV below the conduction-band bottom its energy is below zero, so it would form until it had pushed the Fermi level back.", "The remaining notes are on the crystal's structure and ground state.", "The crystal lies 8 meV per atom above another structure of this formula, one from the Materials Project in space group I4_1/a.", "Without spin–orbit coupling, a wide gap in r²SCAN of an oxide of Bi is typically within about 10% of the measured edge of absorption."]}, "run_times": {"this_property": ["Our DFT code, r²SCAN single point (24 atoms, 32 k-points): 13 s on 4 vCPUs (Intel Xeon 6975P-C).", "Our DFT code, HSE06 single point with band energies (24 atoms, 36 k-points, bands at 6 k-points): 3.5 min on 16 vCPUs (AMD EPYC).", "Our DFT code, r²SCAN single point with band energies (24 atoms, 64 k-points, bands at 4 k-points): 14 s on 4 vCPUs (AMD EPYC 9R45).", "Our DFT code, r²SCAN DFPT Γ-point phonons, permittivity and Born charges with their ground state (24 atoms, 48 k-points, further k-points of its own for the field's response): 6.5 min on 16 vCPUs (Intel Xeon).", "Our DFT code, r²SCAN DFPT Γ-point phonons with their ground state (24 atoms, 192 k-points): 4.4 min on 16 vCPUs (Intel Xeon).", "pydefect, finite-size charge corrections, 87 runs: 2 to 10 s each on 4 vCPUs, summing to 4.4 min.", "Its runs, timed or not, include those on the perfect crystal, and any on an element, but not those behind its hull of competing phases."]}}